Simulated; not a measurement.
{"material": "Co(0001) on B-ended Mo₂B(001) (CuAl₂ structure)", "family": "metal films on ceramics with which they would react", "design": {"metal": "Co(0001)", "substrate": "Mo2B(001):B"}, "interface": "Co(0001) on B-ended Mo₂B(001) (CuAl₂ structure)", "metal_structure": "hcp", "model": "A clean film on a clean face, at 0 K. It is strained to a common cell with at least six of its atoms to a layer, and never to a smaller one or a multiple of that, even where the two lattices match, so it usually meets the face at many different sites. The work of adhesion is the work to part them, or twice the metal's surface energy if that is less. The contact angle follows from it by the Young–Dupré equation.", "method": "r²SCAN+rVV10 with PAW at 450 eV, in the DFT code. The learned potential PET-MAD searched for the face's reconstruction and the film's placing, and DFT relaxed the lowest that it found, with the ceramic's lower half held and the film's outer layers rigid. There is no dipole correction. Each material's crystal and surface energy, and an insulator's band edges, were calculated once beforehand, and aren't among this design's timed runs.", "check_against_measurements": {"summary": "This method failed its check. On 45 pairs that would react, changes in the work of adhesion were 1.3 J/m² from those of liquid drops, mostly read at second hand, where 0.45 was allowed and predicting none gives 0.94. Under half of the large changes had the right sign. The drops' works were divided by 0.78, for temperature. A real drop lies on the products of its reaction, while this film lies on the unreacted crystal. The angle was not scored, and the height and any barrier are unchecked.", "properties": {}}, "warnings": ["This face's ending names its highest atoms, or an ionic crystal's highest cation, which needn't make up its whole outer plane.", "The pair was screened for reactions by a potential with no spin, which can miss this metal's."], "caution": "Some of these results are doubtful; see the notes after them.", "work_of_adhesion_J_per_m2": 4.53, "work_to_part_J_per_m2": 4.53, "work_to_part_before_sides_relax_J_per_m2": 5.0, "work_to_part_by_PET_MAD_J_per_m2": 5.02, "given_back_as_sides_relax_J_per_m2": {"film": 0.23, "ceramic": 0.24}, "contact_angle_degrees": 39, "metal_surface_energy_J_per_m2": 2.55, "ceramic_surface_energy_mean_of_both_faces_J_per_m2": 3.36, "first_layer_above_highest_ceramic_atom_angstrom": 1.45, "first_layer_to_nearest_ceramic_atom": {"Co–Mo": {"least_angstrom": 2.53, "mean_angstrom": 2.66, "film_atoms": 23, "film_atoms_near_the_least": 23, "near_means_within_angstrom": 0.35}, "Co–B": {"least_angstrom": 1.92, "mean_angstrom": 2.16, "film_atoms": 23, "film_atoms_near_the_least": 20, "near_means_within_angstrom": 0.35}}, "in_the_top_angstrom_of_a_cell_of_the_bare_face": "2 B and 4 Mo", "area_angstrom2": 122.3, "film_principal_strains": [0.052, -0.0389], "angle_as_laid_between_film_shortest_in_plane_bond_and_face_shortest_repeat_degrees": 11.3, "k_mesh": [3, 3, 1], "crystals": ["Mo₂B is indexed in I4/mcm, with a = 5.530 Å, c = 4.740 Å, as DFT relaxed it. It started from the Crystallography Open Database's entry 1511240, which PET-MAD relaxed first."], "structure_relaxed_by_PET_MAD": {"cell_angstrom": [[11.06, 0.0, 0.0], [0.0, 11.06, 0.0], [0.0, 0.0, 26.213]], "elements": ["Mo", "Mo", "Mo", "Mo", "Mo", "Mo", "Mo", "Mo", "Mo", "Mo", "Mo", "Mo", "Mo", "Mo", "Mo", "Mo", "B", "B", "B", "B", "B", "B", "B", "B", "Mo", "Mo", "Mo", "Mo", "Mo", "Mo", "Mo", "Mo", "Mo", "Mo", "Mo", "Mo", "Mo", "Mo", "Mo", "Mo", "B", "B", "B", "B", "B", "B", "B", "B", "Mo", "Mo", "Mo", "Mo", "Mo", "Mo", "Mo", "Mo", "Mo", "Mo", "Mo", "Mo", "Mo", "Mo", "Mo", "Mo", "B", "B", "B", "B", "B", "B", "B", "B", "Mo", "Mo", "Mo", "Mo", "Mo", "Mo", "Mo", "Mo", "Mo", "Mo", "Mo", "Mo", "Mo", "Mo", "Mo", "Mo", "B", "B", "B", "B", "B", "B", "B", "B", "Co", "Co", "Co", "Co", "Co", "Co", "Co", "Co", "Co", "Co", "Co", "Co", "Co", "Co", "Co", "Co", "Co", "Co", "Co", "Co", "Co", "Co", "Co", "Co", "Co", "Co", "Co", "Co", "Co", "Co", "Co", "Co", "Co", "Co", "Co", "Co", "Co", "Co", "Co", "Co", "Co", "Co", "Co", "Co", "Co", "Co", "Co", "Co", "Co", "Co", "Co", "Co", "Co", "Co", "Co", "Co", "Co", "Co", "Co", "Co", "Co", "Co", "Co", "Co", "Co", "Co", "Co", "Co", "Co", "Co", "Co", "Co", "Co", "Co", "Co", "Co", "Co", "Co", "Co", "Co", "Co", "Co", "Co", "Co", "Co", "Co", "Co", "Co", "Co", "Co", "Co", "Co"], "positions_angstrom": [[3.636, 0.998, 5.507], [3.636, 6.528, 5.507], [9.166, 0.998, 5.507], [9.166, 6.528, 5.507], [0.992, 1.898, 5.504], [0.992, 7.428, 5.504], [6.522, 1.898, 5.504], [6.522, 7.428, 5.504], [1.894, 4.54, 5.502], [1.894, 10.07, 5.502], [7.424, 4.54, 5.502], [7.424, 10.07, 5.502], [4.539, 3.633, 5.5], [4.539, 9.163, 5.5], [10.069, 3.633, 5.5], [10.069, 9.163, 5.5], [2.765, 2.768, 6.698], [2.765, 8.298, 6.698], [8.295, 2.768, 6.698], [8.295, 8.298, 6.698], [-0.0, 11.059, 6.406], [-0.0, 5.529, 6.406], [5.53, 11.059, 6.406], [5.53, 5.529, 6.406], [0.936, 3.733, 7.783], [0.936, 9.263, 7.783], [6.466, 3.733, 7.783], [6.466, 9.263, 7.783], [3.732, 4.594, 7.783], [3.732, 10.124, 7.783], [9.263, 4.594, 7.783], [9.263, 10.124, 7.783], [4.595, 1.799, 7.784], [4.595, 7.329, 7.784], [10.125, 1.799, 7.784], [10.125, 7.329, 7.784], [1.799, 0.935, 7.784], [1.799, 6.465, 7.784], [7.329, 0.935, 7.784], [7.329, 6.465, 7.784], [2.765, 2.765, 8.983], [2.765, 8.295, 8.983], [8.295, 2.765, 8.983], [8.295, 8.295, 8.983], [0.0, 0.0, 8.982], [0.0, 5.53, 8.982], [5.53, 0.0, 8.982], [5.53, 5.53, 8.982], [3.722, 0.927, 10.226], [3.69, 6.491, 10.141], [9.232, 0.937, 10.229], [9.199, 6.474, 10.182], [0.956, 1.8, 10.209], [0.918, 7.384, 10.135], [6.491, 1.823, 10.228], [6.462, 7.399, 10.212], [1.87, 4.575, 10.109], [1.818, 10.143, 10.217], [7.377, 4.595, 10.197], [7.346, 10.119, 10.239], [4.625, 3.687, 10.146], [4.578, 9.267, 10.213], [10.116, 3.654, 10.174], [10.094, 9.235, 10.215], [-0.007, 0.006, 11.51], [0.022, 5.5, 11.14], [5.54, 0.006, 11.547], [5.508, 5.575, 11.313], [2.786, 2.717, 11.413], [2.736, 8.332, 11.411], [8.316, 2.84, 11.5], [8.299, 8.23, 11.503], [0.933, 3.651, 12.41], [0.84, 9.138, 12.472], [6.432, 3.805, 12.58], [6.462, 9.226, 12.663], [3.665, 4.658, 12.377], [3.687, 10.106, 12.696], [9.36, 4.661, 12.584], [9.179, 10.078, 12.589], [4.633, 1.914, 12.552], [4.556, 7.436, 12.511], [10.148, 1.829, 12.639], [10.182, 7.187, 12.594], [1.851, 0.938, 12.698], [1.841, 6.385, 12.381], [7.424, 1.002, 12.595], [7.289, 6.412, 12.586], [2.814, 2.946, 13.346], [2.6, 8.182, 13.292], [8.3, 2.904, 13.407], [8.349, 8.169, 13.411], [-0.019, -0.121, 13.417], [0.378, 5.355, 13.696], [5.584, 0.124, 13.447], [5.318, 5.602, 13.427], [7.129, 11.423, 14.931], [9.026, 12.984, 14.923], [8.518, 15.38, 14.89], [8.143, 17.834, 14.886], [7.687, 20.251, 14.912], [11.385, 12.257, 14.843], [10.804, 14.64, 14.669], [10.267, 17.032, 14.956], [9.974, 19.444, 14.754], [9.612, 10.713, 14.924], [13.454, 13.244, 14.999], [13.08, 15.68, 14.594], [12.258, 18.394, 14.635], [11.964, 20.851, 14.865], [15.853, 12.366, 14.938], [15.483, 14.753, 14.621], [14.866, 17.24, 14.657], [14.472, 19.634, 14.917], [13.975, 10.964, 14.946], [6.723, 13.795, 14.798], [17.441, 16.261, 14.91], [16.915, 18.621, 14.692], [16.307, 21.003, 14.893], [8.173, 10.456, 16.84], [10.088, 11.93, 16.859], [9.582, 14.318, 16.794], [9.048, 16.7, 16.859], [8.664, 19.117, 16.828], [12.47, 11.016, 16.809], [11.938, 13.438, 16.784], [11.521, 15.786, 16.73], [11.026, 18.191, 16.79], [10.573, 20.588, 16.796], [14.454, 12.32, 16.848], [13.942, 14.782, 16.745], [13.436, 17.184, 16.688], [12.95, 19.584, 16.761], [16.822, 11.342, 16.852], [16.324, 13.796, 16.77], [15.836, 16.189, 16.733], [15.429, 18.548, 16.754], [14.898, 20.979, 16.847], [7.634, 12.82, 16.832], [7.175, 15.193, 16.842], [6.721, 17.65, 16.804], [17.318, 20.01, 16.803], [7.181, 11.52, 18.709], [9.104, 12.962, 18.709], [8.623, 15.367, 18.709], [8.142, 17.771, 18.709], [7.662, 20.175, 18.709], [11.509, 12.0, 18.709], [11.028, 14.405, 18.709], [10.547, 16.809, 18.709], [10.066, 19.214, 18.709], [9.585, 10.558, 18.709], [13.432, 13.443, 18.709], [12.951, 15.848, 18.709], [12.47, 18.252, 18.709], [11.99, 20.656, 18.709], [15.837, 12.481, 18.709], [15.356, 14.886, 18.709], [14.875, 17.29, 18.709], [14.394, 19.694, 18.709], [13.913, 11.039, 18.709], [6.7, 13.924, 18.709], [17.279, 16.328, 18.709], [16.798, 18.733, 18.709], [16.317, 21.137, 18.709], [8.142, 10.398, 20.713], [10.066, 11.84, 20.713], [9.585, 14.244, 20.713], [9.104, 16.649, 20.713], [8.623, 19.053, 20.713], [12.47, 10.878, 20.713], [11.99, 13.283, 20.713], [11.509, 15.687, 20.713], [11.028, 18.092, 20.713], [10.547, 20.496, 20.713], [14.394, 12.321, 20.713], [13.913, 14.725, 20.713], [13.432, 17.13, 20.713], [12.951, 19.534, 20.713], [16.798, 11.359, 20.713], [16.317, 13.764, 20.713], [15.837, 16.168, 20.713], [15.356, 18.572, 20.713], [14.875, 20.977, 20.713], [7.662, 12.802, 20.713], [7.181, 15.206, 20.713], [6.7, 17.611, 20.713], [17.279, 20.015, 20.713]]}, "structure_relaxed_by_DFT": {"cell_angstrom": [[11.06, 0.0, 0.0], [0.0, 11.06, 0.0], [0.0, 0.0, 26.213]], "elements": ["Mo", "Mo", "Mo", "Mo", "Mo", "Mo", "Mo", "Mo", "Mo", "Mo", "Mo", "Mo", "Mo", "Mo", "Mo", "Mo", "B", "B", "B", "B", "B", "B", "B", "B", "Mo", "Mo", "Mo", "Mo", "Mo", "Mo", "Mo", "Mo", "Mo", "Mo", "Mo", "Mo", "Mo", "Mo", "Mo", "Mo", "B", "B", "B", "B", "B", "B", "B", "B", "Mo", "Mo", "Mo", "Mo", "Mo", "Mo", "Mo", "Mo", "Mo", "Mo", "Mo", "Mo", "Mo", "Mo", "Mo", "Mo", "B", "B", "B", "B", "B", "B", "B", "B", "Mo", "Mo", "Mo", "Mo", "Mo", "Mo", "Mo", "Mo", "Mo", "Mo", "Mo", "Mo", "Mo", "Mo", "Mo", "Mo", "B", "B", "B", "B", "B", "B", "B", "B", "Co", "Co", "Co", "Co", "Co", "Co", "Co", "Co", "Co", "Co", "Co", "Co", "Co", "Co", "Co", "Co", "Co", "Co", "Co", "Co", "Co", "Co", "Co", "Co", "Co", "Co", "Co", "Co", "Co", "Co", "Co", "Co", "Co", "Co", "Co", "Co", "Co", "Co", "Co", "Co", "Co", "Co", "Co", "Co", "Co", "Co", "Co", "Co", "Co", "Co", "Co", "Co", "Co", "Co", "Co", "Co", "Co", "Co", "Co", "Co", "Co", "Co", "Co", "Co", "Co", "Co", "Co", "Co", "Co", "Co", "Co", "Co", "Co", "Co", "Co", "Co", "Co", "Co", "Co", "Co", "Co", "Co", "Co", "Co", "Co", "Co", "Co", "Co", "Co", "Co", "Co", "Co"], "positions_angstrom": [[3.636, 0.998, 5.507], [3.636, 6.528, 5.507], [9.166, 0.998, 5.507], [9.166, 6.528, 5.507], [0.992, 1.898, 5.504], [0.992, 7.428, 5.504], [6.522, 1.898, 5.504], [6.522, 7.428, 5.504], [1.894, 4.54, 5.502], [1.894, 10.07, 5.502], [7.424, 4.54, 5.502], [7.424, 10.07, 5.502], [4.539, 3.633, 5.5], [4.539, 9.163, 5.5], [10.069, 3.633, 5.5], [10.069, 9.163, 5.5], [2.765, 2.768, 6.698], [2.765, 8.298, 6.698], [8.295, 2.768, 6.698], [8.295, 8.298, 6.698], [-0.0, 11.059, 6.406], [-0.0, 5.529, 6.406], [5.53, 11.059, 6.406], [5.53, 5.529, 6.406], [0.936, 3.733, 7.783], [0.936, 9.263, 7.783], [6.466, 3.733, 7.783], [6.466, 9.263, 7.783], [3.732, 4.594, 7.783], [3.732, 10.124, 7.783], [9.263, 4.594, 7.783], [9.263, 10.124, 7.783], [4.595, 1.799, 7.784], [4.595, 7.329, 7.784], [10.125, 1.799, 7.784], [10.125, 7.329, 7.784], [1.799, 0.935, 7.784], [1.799, 6.465, 7.784], [7.329, 0.935, 7.784], [7.329, 6.465, 7.784], [2.765, 2.765, 8.983], [2.765, 8.295, 8.983], [8.295, 2.765, 8.983], [8.295, 8.295, 8.983], [0.0, 0.0, 8.982], [0.0, 5.53, 8.982], [5.53, 0.0, 8.982], [5.53, 5.53, 8.982], [3.718, 0.931, 10.181], [3.693, 6.498, 10.121], [9.252, 0.942, 10.208], [9.224, 6.473, 10.178], [0.953, 1.79, 10.188], [0.918, 7.367, 10.133], [6.491, 1.82, 10.201], [6.478, 7.389, 10.179], [1.834, 4.567, 10.12], [1.81, 10.128, 10.183], [7.369, 4.585, 10.178], [7.343, 10.119, 10.204], [4.608, 3.69, 10.13], [4.581, 9.269, 10.185], [10.116, 3.676, 10.18], [10.1, 9.243, 10.198], [-0.004, 0.001, 11.48], [0.014, 5.486, 11.296], [5.538, 0.004, 11.468], [5.516, 5.568, 11.247], [2.795, 2.73, 11.362], [2.741, 8.337, 11.358], [8.301, 2.817, 11.468], [8.289, 8.244, 11.465], [0.948, 3.624, 12.458], [0.879, 9.16, 12.516], [6.438, 3.812, 12.567], [6.492, 9.26, 12.616], [3.678, 4.665, 12.381], [3.689, 10.13, 12.608], [9.291, 4.625, 12.571], [9.2, 10.079, 12.564], [4.652, 1.903, 12.513], [4.589, 7.429, 12.463], [10.104, 1.811, 12.625], [10.143, 7.253, 12.56], [1.848, 0.941, 12.618], [1.863, 6.406, 12.378], [7.4, 0.977, 12.555], [7.282, 6.432, 12.568], [2.85, 2.879, 13.244], [2.688, 8.196, 13.223], [8.242, 2.86, 13.413], [8.334, 8.195, 13.388], [-0.017, -0.072, 13.426], [0.192, 5.437, 13.398], [5.551, 0.086, 13.411], [5.337, 5.628, 13.462], [7.037, 11.353, 14.975], [8.982, 12.992, 15.027], [8.456, 15.379, 14.963], [8.205, 17.826, 14.944], [7.674, 20.203, 15.019], [11.408, 12.277, 14.947], [10.825, 14.61, 14.789], [10.373, 16.976, 15.06], [10.0, 19.453, 14.854], [9.55, 10.763, 14.974], [13.37, 13.46, 15.029], [12.862, 15.909, 14.73], [12.268, 18.435, 14.658], [11.875, 20.887, 14.996], [15.741, 12.293, 15.0], [15.414, 14.773, 14.635], [14.806, 17.262, 14.783], [14.294, 19.692, 15.01], [13.81, 11.037, 14.927], [6.626, 13.723, 14.872], [17.334, 16.202, 15.094], [16.865, 18.561, 14.796], [16.234, 20.882, 14.943], [8.198, 10.622, 16.945], [10.1, 12.121, 16.959], [9.612, 14.497, 16.901], [9.089, 16.855, 16.979], [8.672, 19.264, 16.932], [12.468, 11.261, 16.921], [11.966, 13.666, 16.912], [11.554, 16.015, 16.871], [11.029, 18.408, 16.872], [10.544, 20.782, 16.939], [14.416, 12.658, 16.99], [13.937, 15.074, 16.78], [13.427, 17.506, 16.757], [12.933, 19.876, 16.91], [16.839, 11.599, 16.99], [16.322, 14.046, 16.838], [15.825, 16.457, 16.882], [15.432, 18.846, 16.867], [14.893, 21.299, 16.929], [7.673, 13.018, 16.964], [7.208, 15.382, 17.027], [6.751, 17.83, 16.902], [17.336, 20.251, 16.942], [7.088, 11.488, 18.938], [9.011, 12.93, 18.938], [8.53, 15.335, 18.938], [8.05, 17.739, 18.938], [7.569, 20.143, 18.938], [11.416, 11.968, 18.938], [10.935, 14.373, 18.938], [10.454, 16.777, 18.938], [9.973, 19.182, 18.938], [9.492, 10.526, 18.938], [13.339, 13.411, 18.938], [12.858, 15.816, 18.938], [12.378, 18.22, 18.938], [11.897, 20.624, 18.938], [15.744, 12.449, 18.938], [15.263, 14.854, 18.938], [14.782, 17.258, 18.938], [14.301, 19.662, 18.938], [13.82, 11.007, 18.938], [6.607, 13.892, 18.938], [17.186, 16.296, 18.938], [16.705, 18.701, 18.938], [16.224, 21.105, 18.938], [8.05, 10.366, 20.941], [9.973, 11.808, 20.941], [9.492, 14.212, 20.941], [9.011, 16.617, 20.941], [8.53, 19.021, 20.941], [12.378, 10.846, 20.941], [11.897, 13.251, 20.941], [11.416, 15.655, 20.941], [10.935, 18.06, 20.941], [10.454, 20.464, 20.941], [14.301, 12.289, 20.941], [13.82, 14.693, 20.941], [13.339, 17.098, 20.941], [12.858, 19.502, 20.941], [16.705, 11.327, 20.941], [16.225, 13.732, 20.941], [15.744, 16.136, 20.941], [15.263, 18.54, 20.941], [14.782, 20.945, 20.941], [7.569, 12.77, 20.941], [7.088, 15.174, 20.941], [6.607, 17.579, 20.941], [17.186, 19.983, 20.941]]}, "notes_on_the_results": {"warnings": ["The ceramic's top, from which the height is taken, is at its highest B, and 0.23 Å above the bare face's. Of the atoms in its outer 1 Å, 6 of 8 B have risen by 0.16 to 0.24 Å, 1 of 16 Mo has risen by 0.11 Å and 2 of 16 Mo have sunk by 0.14 Å. The rest have kept their heights within 0.1 Å.", "By PET-MAD's energies of known phases, these two would react, by 0.22 eV an atom. This is their contact before any new phase has grown."]}, "run_times": ["search of a film's placings with PET-MAD (188 atoms): 253 s on 16 vCPUs (AMD EPYC).", "r²SCAN+rVV10 relaxation of a slab (188 atoms): 3,867 s on 60 vCPUs (Intel Xeon).", "r²SCAN+rVV10 relaxation of a slab, 5 runs (92 to 96 atoms): 93 to 4,950 s each on 16 vCPUs (AMD EPYC, Intel Xeon)."]}